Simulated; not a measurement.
{"formula": "NaLaP2O7", "space_group": "Pnma", "property": "phonon spectrum", "method": {"name": "harmonic phonons by finite displacements in r²SCAN", "program": "Our DFT code for the forces and phonopy 4.13 for the interpolation, with our own scripts for the force constants and sums", "known_error": "In our tests of r²SCAN, 11 of 136 crystals with a measured structure had an imaginary mode, and in 7 crystals whose lowest mode was at 20i to 73i cm⁻¹, VASP's lay within 9 cm⁻¹ of it."}, "notes": ["The force constants are from frozen waves at 8 distinct wavevectors, on a superlattice that is at least 10 Å across.", "The LO–TO splitting is from Born charges and ε∞ found by perturbation theory in our DFT code with r²SCAN.", "The optical frequencies at Γ are without the shift of the longitudinal modes.", "The zone's boundary is listed only where a wave doubles the cell.", "The dispersion's lines are in the reciprocal axes of the conventional cell, and run from Γ up to the wave that doubles the primitive cell. A point with * is interpolated, which is least sure for the lowest branches, and can make a real mode imaginary. At ζ = 0 the longitudinal modes have their shift for that direction. Only the lowest and the highest modes are listed, and … stands for the rest.", "A negative frequency is an imaginary one.", "Wavevectors q are in the reciprocal axes of the conventional cell.", "The remaining notes are on the crystal's structure and ground state.", "The gap in r²SCAN is typically 20 to 30% too narrow, by our tests."], "caution": "Some of these results are doubtful; see the notes after them.", "values": {"has_imaginary_modes": true, "most_imaginary_frequency_cm-1": -49, "most_imaginary_at": "Γ", "highest_frequency_cm-1": 1232, "optical_frequencies_at_gamma_cm-1": [-49, -31, -24, 3, 44, 54, 56, 71, 73, 90, 90, 91, 98, 99, 100, 104, 115, 119, 119, 124, 127, 129, 131, 139, 141, 143, 146, 151, 152, 153, 157, 158, 162, 164, 166, 166, 172, 174, 175, 176, 179, 180, 191, 191, 194, 209, 215, 222, 223, 223, 224, 228, 229, 242, 247, 266, 271, 298, 300, 309, 309, 310, 315, 316, 319, 326, 327, 350, 360, 442, 445, 453, 453, 461, 467, 476, 478, 515, 516, 518, 525, 526, 526, 532, 534, 542, 547, 548, 558, 561, 567, 570, 581, 607, 609, 621, 625, 743, 747, 767, 771, 925, 938, 943, 944, 998, 998, 1000, 1001, 1050, 1052, 1056, 1056, 1064, 1064, 1071, 1072, 1076, 1079, 1082, 1086, 1132, 1140, 1142, 1151, 1153, 1188, 1202, 1228], "highest_longitudinal_frequency_at_gamma_cm-1": 1232, "frequencies_at_zone_boundary_cm-1": {"q = (0, 0, 1/2)": [-43, -43, -15, -15, 29, 29, 34, 34, 66, 66, 71, 71, 90, 90, 94, 94, 101, 101, 111, 111, 124, 124, 125, 125, 126, 126, 140, 140, 142, 142, 144, 144, 154, 154, 163, 163, 166, 166, 167, 167, 174, 174, 179, 179, 192, 192, 196, 196, 197, 197, 222, 222, 230, 230, 235, 235, 258, 258, 282, 282, 300, 300, 310, 310, 315, 315, 317, 317, 326, 326, 356, 356, 443, 443, 453, 453, 465, 465, 477, 477, 515, 515, 522, 522, 525, 525, 533, 533, 548, 548, 559, 559, 568, 568, 574, 574, 609, 609, 623, 623, 746, 746, 769, 769, 931, 931, 958, 958, 998, 998, 1001, 1001, 1054, 1054, 1056, 1056, 1064, 1064, 1072, 1072, 1077, 1077, 1084, 1084, 1137, 1137, 1152, 1152, 1194, 1194, 1228, 1228], "q = (1/2, 0, 0)": [-38, -38, -19, -19, 45, 45, 49, 49, 63, 63, 69, 69, 94, 94, 97, 97, 104, 104, 106, 106, 114, 114, 127, 127, 132, 132, 140, 140, 143, 143, 151, 151, 158, 158, 164, 164, 166, 166, 169, 169, 178, 178, 182, 182, 183, 183, 202, 202, 202, 202, 219, 219, 225, 225, 228, 228, 251, 251, 268, 268, 304, 304, 309, 309, 314, 314, 318, 318, 342, 342, 353, 353, 446, 446, 450, 450, 467, 467, 474, 474, 518, 518, 523, 523, 524, 524, 536, 536, 540, 540, 560, 560, 567, 567, 574, 574, 618, 618, 621, 621, 752, 752, 768, 768, 926, 926, 960, 960, 999, 999, 1003, 1003, 1053, 1053, 1059, 1059, 1060, 1060, 1072, 1072, 1078, 1078, 1084, 1084, 1135, 1135, 1146, 1146, 1190, 1190, 1215, 1215], "q = (1/2, 0, 1/2)": [-37, -37, -16, -16, 44, 44, 56, 56, 70, 70, 73, 73, 96, 96, 99, 99, 104, 104, 109, 109, 122, 122, 123, 123, 124, 124, 134, 134, 135, 135, 149, 149, 156, 156, 162, 162, 170, 170, 173, 173, 180, 180, 183, 183, 186, 186, 189, 189, 204, 204, 217, 217, 227, 227, 228, 228, 261, 261, 262, 262, 308, 308, 309, 309, 310, 310, 318, 318, 342, 342, 357, 357, 447, 447, 450, 450, 468, 468, 472, 472, 519, 519, 522, 522, 523, 523, 536, 536, 542, 542, 560, 560, 567, 567, 571, 571, 617, 617, 621, 621, 753, 753, 768, 768, 926, 926, 957, 957, 999, 999, 1002, 1002, 1053, 1053, 1059, 1059, 1060, 1060, 1072, 1072, 1078, 1078, 1084, 1084, 1137, 1137, 1147, 1147, 1203, 1203, 1205, 1205], "q = (0, 1/2, 1/2)": [60, 60, 64, 64, 78, 78, 88, 88, 93, 93, 104, 104, 108, 108, 109, 109, 116, 116, 120, 120, 131, 131, 137, 137, 140, 140, 142, 142, 157, 157, 166, 166, 167, 167, 174, 174, 177, 177, 180, 180, 184, 184, 202, 202, 209, 209, 210, 210, 221, 221, 221, 221, 232, 232, 234, 234, 242, 242, 243, 243, 292, 292, 310, 310, 319, 319, 324, 324, 330, 330, 338, 338, 445, 445, 452, 452, 466, 466, 475, 475, 509, 509, 510, 510, 537, 537, 539, 539, 543, 543, 552, 552, 575, 575, 580, 580, 607, 607, 612, 612, 752, 752, 757, 757, 920, 920, 924, 924, 993, 993, 994, 994, 1046, 1046, 1047, 1047, 1088, 1088, 1088, 1088, 1121, 1121, 1123, 1123, 1146, 1146, 1149, 1149, 1168, 1168, 1203, 1203], "q = (0, 1/2, 0)": [62, 62, 80, 80, 81, 81, 85, 85, 92, 92, 97, 97, 107, 107, 110, 110, 118, 118, 120, 120, 128, 128, 134, 134, 142, 142, 144, 144, 150, 150, 160, 160, 161, 161, 172, 172, 177, 177, 188, 188, 192, 192, 199, 199, 207, 207, 211, 211, 219, 219, 231, 231, 231, 231, 233, 233, 236, 236, 247, 247, 291, 291, 311, 311, 320, 320, 323, 323, 327, 327, 338, 338, 446, 446, 451, 451, 469, 469, 472, 472, 510, 510, 510, 510, 537, 537, 538, 538, 542, 542, 553, 553, 575, 575, 580, 580, 607, 607, 612, 612, 752, 752, 757, 757, 920, 920, 924, 924, 993, 993, 994, 994, 1047, 1047, 1047, 1047, 1088, 1088, 1088, 1088, 1121, 1121, 1125, 1125, 1144, 1144, 1147, 1147, 1169, 1169, 1203, 1203], "q = (1/2, 1/2, 1/2)": [64, 64, 64, 64, 75, 75, 75, 75, 106, 106, 106, 106, 114, 114, 114, 114, 121, 121, 121, 121, 136, 136, 136, 136, 147, 147, 147, 147, 156, 156, 156, 156, 163, 163, 163, 163, 168, 168, 168, 168, 193, 193, 193, 193, 209, 209, 209, 209, 223, 223, 223, 223, 236, 236, 236, 236, 244, 244, 244, 244, 302, 302, 302, 302, 323, 323, 323, 323, 332, 332, 332, 332, 456, 456, 456, 456, 462, 462, 462, 462, 511, 511, 511, 511, 538, 538, 538, 538, 548, 548, 548, 548, 576, 576, 576, 576, 610, 610, 610, 610, 755, 755, 755, 755, 922, 922, 922, 922, 993, 993, 993, 993, 1047, 1047, 1047, 1047, 1089, 1089, 1089, 1089, 1121, 1121, 1121, 1121, 1157, 1157, 1157, 1157, 1175, 1175, 1175, 1175], "q = (1/2, 1/2, 0)": [67, 67, 67, 67, 81, 81, 81, 81, 102, 102, 102, 102, 108, 108, 108, 108, 124, 124, 124, 124, 133, 133, 133, 133, 142, 142, 142, 142, 159, 159, 159, 159, 166, 166, 166, 166, 170, 170, 170, 170, 190, 190, 190, 190, 211, 211, 211, 211, 224, 224, 224, 224, 236, 236, 236, 236, 244, 244, 244, 244, 302, 302, 302, 302, 322, 322, 322, 322, 332, 332, 332, 332, 456, 456, 456, 456, 461, 461, 461, 461, 511, 511, 511, 511, 538, 538, 538, 538, 548, 548, 548, 548, 576, 576, 576, 576, 610, 610, 610, 610, 755, 755, 755, 755, 922, 922, 922, 922, 993, 993, 993, 993, 1047, 1047, 1047, 1047, 1089, 1089, 1089, 1089, 1121, 1121, 1121, 1121, 1159, 1159, 1159, 1159, 1173, 1173, 1173, 1173]}, "dispersion_cm-1": {"(ζ, 0, 0)": {"ζ = 0": [-49, -31, -24, 0, 0, 0, 3, 44, 54, 56, 71, 73, 90, 90, 91, 98, 99, "…", 1153, 1188, 1192, 1202, 1232], "ζ = 1/4*": [-46, -29, -24, -13, 25, 32, 42, 46, 61, 62, 73, 77, 80, 83, 86, "…", 1151, 1189, 1191, 1205, 1226], "ζ = 1/2": [-38, -38, -19, -19, 45, 45, 49, 49, 63, 63, 69, 69, 94, 94, 97, 97, 104, 104, 106, 106, 114, 114, 127, 127, 132, 132, 140, 140, 143, 143, "…", 1084, 1084, 1135, 1135, 1146, 1146, 1190, 1190, 1215, 1215]}, "(0, ζ, 0)": {"ζ = 0": [-49, -31, -24, 0, 0, 0, 44, 44, 54, 56, 71, 73, 90, 90, 91, 98, 99, "…", 1153, 1188, 1192, 1202, 1228], "ζ = 1/4*": [32, 47, 58, 58, 66, 80, 82, 82, 85, 90, 90, 92, 96, 96, 101, "…", 1149, 1179, 1188, 1197, 1212], "ζ = 1/2": [62, 62, 80, 80, 81, 81, 85, 85, 92, 92, 97, 97, 107, 107, 110, 110, 118, 118, 120, 120, 128, 128, 134, 134, 142, 142, 144, 144, 150, 150, "…", 1125, 1125, 1144, 1144, 1147, 1147, 1169, 1169, 1203, 1203]}, "(0, 0, ζ)": {"ζ = 0": [-49, -31, -24, 0, 0, 0, 3, 44, 54, 56, 71, 73, 90, 90, 91, 98, 99, "…", 1153, 1186, 1202, 1227, 1228], "ζ = 1/4*": [-48, -36, -20, -8, 16, 18, 36, 38, 51, 60, 71, 78, 88, 90, 91, "…", 1153, 1189, 1199, 1227, 1228], "ζ = 1/2": [-43, -43, -15, -15, 29, 29, 34, 34, 66, 66, 71, 71, 89, 89, 94, 94, 101, 101, 111, 111, 124, 124, 125, 125, 126, 126, 140, 140, 142, 142, "…", 1084, 1084, 1137, 1137, 1152, 1152, 1194, 1194, 1228, 1228]}}, "density_of_states": {"bin_width_cm-1": 100, "percent_of_modes": [9, 25, 11, 8, 6, 12, 3, 3, 0, 6, 8, 7, 1], "percent_imaginary": 0.4}, "mean_frequency_cm-1": null, "zero_point_energy_meV_per_atom": null, "vibrational_entropy_J_per_K_mol_atoms": null, "isochoric_heat_capacity_J_per_K_mol_atoms": null}, "structure": {"cell": {"a": 8.654, "b": 5.324, "c": 12.733}, "sites": [["Na", "4c", 0.1203, 0.25, 0.0792], ["La", "4c", 0.1803, 0.25, 0.764], ["P", "4c", 0.0176, 0.25, 0.3194], ["P", "4c", 0.2681, 0.25, 0.4673], ["O", "4c", 0.0866, 0.25, 0.4362], ["O", "4c", 0.2697, 0.25, 0.5856], ["O", "4c", 0.3439, 0.25, 0.1746], ["O", "8d", 0.0735, 0.0094, 0.2659], ["O", "8d", 0.1583, 0.5148, 0.9216]], "relaxed_in": "r²SCAN", "starting_structure": "a calculated one from the Materials Project"}, "ground_state": {"method": "r²SCAN", "program": "our DFT code", "energy_above_hull_meV_per_atom": 0, "magnetic_order": "none"}, "notes_on_the_results": {"notes": ["There are imaginary modes at 4 of the 8 wavevectors that were calculated. The lowest calculated mode is 49i cm⁻¹ at Γ. It has 61% of its kinetic energy on O, 23% on Na and 11% on La. O moves furthest. So the crystal would distort at 0 K, unless zero-point motion prevents it. Heat can make such a structure stable, which harmonic phonons can't show.", "The sums over the modes don't count as values, since they need every mode to be real. With every imaginary mode, which is 0.4% of all, taken as a real one of the same size, the sums over the zone give a mean frequency of 460 cm⁻¹, a zero-point energy of 85.5 meV per atom, and at 298 K an entropy of 19.8 and a heat capacity of 16.9 J/(K·mol of atoms). The lowest gap in the spectrum runs from 360 to 442 cm⁻¹."]}, "run_times": {"this_property": ["Our DFT code, r²SCAN single point, 169 runs: from 16 s (44 atoms, 32 k-points) to 68 s (88 atoms, 16 k-points) on 16 vCPUs, summing to 1.9 h.", "Our DFT code, r²SCAN DFPT permittivity and Born charges with their ground state (44 atoms, 24 k-points, further k-points of its own for the field's response): 26 s on 16 vCPUs (AMD EPYC).", "phonopy, phonon spectrum and thermal properties from given force constants (44 atoms): 12 s on 4 vCPUs (AMD EPYC).", "phonopy, phonon density of states from given force constants (44 atoms): 3 s on 4 vCPUs (AMD EPYC).", "phonopy, phonon dispersion from given force constants (44 atoms): 3 s on 4 vCPUs (AMD EPYC).", "Together these used 30 vCPU-hours."]}}